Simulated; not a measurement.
{"formula": "Ni4Cu3Si", "space_group": "I4/mmm", "property": "plasma frequency and Fermi velocity", "method": {"name": "r²SCAN", "program": "The DFT code and BoltzTraP2 26.3.1", "known_error": "In our tests on 28 metals, its plasma frequencies missed the measured ones by 13% in the median and were mostly too high, most of all in the magnets Fe and FeSn, at 1.7 and 2.6 times the measured."}, "notes": ["BoltzTraP2 interpolated the bands from 1470 irreducible k-points. The sums over the Fermi surface are at 300 K, without spin–orbit coupling. The plasma frequency is Drude's, unscreened. All electrons are taken to have one mean free path λ, which isn't calculated. Correlations that make electrons heavier are left out."], "structure": {"cell": {"a": 3.691, "c": 12.679}, "sites": [["Ni", "8g", 0, 0.5, 0.1196], ["Cu", "2a", 0, 0, 0], ["Cu", "4e", 0, 0, 0.2489], ["Si", "2b", 0, 0, 0.5]], "relaxed_in": "r²SCAN", "starting_structure": "a calculated one from the Alexandria database"}, "values": {"plasma_frequency_eV": 5.39, "rms_fermi_velocity_1e5_m_per_s": 5.54, "resistivity_times_mean_free_path_1e-16_ohm_m2": 9.69, "lowest_plasma_frequency_eV": 4.79, "highest_plasma_frequency_eV": 6.43, "resistivity_times_mean_free_path_along_best_axis_1e-16_ohm_m2": 6.92, "resistivity_times_mean_free_path_along_worst_axis_1e-16_ohm_m2": 12.1}, "ground_state": {"method": "r²SCAN", "program": "dft", "energy_above_hull_meV_per_atom": 53, "magnetic_order": "none"}, "notes_on_the_results": {"notes": ["The plasma frequency is 4.79 eV in the ab plane and 6.43 along c, with a root mean square of 5.39. On their own k-mesh, these sums have 0.39 states per eV and atom at the Fermi level.", "The resistivity times λ is 12.1 × 10⁻¹⁶ Ω m² in the ab plane and 6.92 along c, with a harmonic mean of 9.69."]}, "run_times": {"this_property": ["r²SCAN single point with band energies, 8 runs (8 atoms, 512 k-points): from 9 s (bands at 100 k-points) to 27 s (bands at 735 k-points) on 4 vCPUs, summing to 2.6 min.", "BoltzTraP2, band interpolation and Boltzmann transport, 4 runs (8 atoms, 6 bands): from 11 s (100 irreducible k-points) to 20 s (1,470 irreducible k-points) on 4 vCPUs (Intel Xeon), summing to 62 s.", "Together these used 15 vCPU-minutes."]}}